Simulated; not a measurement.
{"formula": "CuF3", "space_group": "Im-3", "property": "electronic permittivity and Born charges", "method": {"name": "HSE06 perturbation theory, with the ions held, on the structure from r²SCAN, in its magnetic order", "program": "dft", "known_error": "In our tests of HSE06 on 15 magnetic insulators, beside four in which it gave no value or didn't finish, the electronic permittivity was typically 6% from the measured one, and no crystal's mean error was much over 10%, except in two compounds of Eu, whose values were 20 and 51% too high."}, "notes": ["The indices and the reflectance, at normal incidence, hold well below the gap and above the vibrations, and the polarisability is by Clausius and Mossotti's relation.", "Tensors have x along a and y in the plane of a and b, and a Born tensor is that of the atom at its site's listed position, with a row for each direction of the field.", "The structure's stability wasn't tested in HSE06.", "The remaining notes are on the crystal's structure and ground state.", "r²SCAN can choose the wrong magnetic order, or give one to a crystal that really has none."], "caution": "The crystal's structure or ground state is in some doubt; see the notes after the results.", "structure": {"cell": {"a": 7.2}, "sites": [["Cu", "8c", 0.25, 0.25, 0.25], ["F", "24g", 0, 0.1943, 0.297]], "relaxed_in": "r²SCAN", "starting_structure": "a calculated one from the Open Quantum Materials Database"}, "values": {"electronic_permittivity": 4.15, "refractive_index": 2.04, "principal_refractive_indices": [2.036, 2.036, 2.036], "birefringence": 0.0, "reflectance_below_the_gap": 0.116, "electronic_polarisability_Å3_per_formula_unit": 5.7, "electronic_permittivity_tensor": [[4.15, 0, 0], [0, 4.15, 0], [0, 0, 4.15]], "born_charges_e": [{"site": "Cu", "mean": 3.68, "tensor": [[3.68, 0.51, -0.4], [-0.4, 3.68, 0.51], [0.51, -0.4, 3.68]]}, {"site": "F", "mean": -1.23, "tensor": [[-2.72, 0, 0], [0, -0.49, -0.04], [0, 0.06, -0.47]]}]}, "ground_state": {"method": "r²SCAN", "program": "dft", "energy_above_hull_meV_per_atom": 12, "magnetic_order": "antiferromagnetic"}, "notes_on_the_results": {"notes": ["The remaining notes are on the crystal's structure and ground state.", "The crystal lies 12 meV per atom above another structure of this formula, one from our own calculations in space group R-3c.", "Without a U, the gap in r²SCAN of a compound with moments on an open d shell can be several times too narrow."]}, "run_times": {"this_property": ["HSE06 single point (32 atoms, 3×3×3 k-mesh, spin-polarised): 2.0 min on 16 vCPUs (Intel Xeon).", "HSE06 DFPT permittivity and Born charges with their ground state (32 atoms, 3×3×3 k-mesh, further k-points of its own for the field's response, spin-polarised): 9.8 min on 32 vCPUs (Intel Xeon).", "Together these used 5.7 vCPU-hours."]}}